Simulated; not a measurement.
{"formula": "CsTmZnTe3", "space_group": "Cmcm", "property": "relaxed structure and ground state", "method": {"name": "rVV10", "program": "VASP 6.6.1", "in_general": "The crystal is relaxed with density functional theory in VASP, a plane-wave PAW code, using rVV10, a nonlocal van der Waals functional, with spin. DFT starts from a learned potential's guess (PET-MAD or PET-OMat) where that lies near the starting structure, and from the starting structure too where the guess goes far. A few collinear magnetic orders are tried wherever a moment survives, and the relaxation keeps the starting symmetry unless such an order lowers it. All this is at 0 K, for perfectly ordered crystals, without zero-point energy, spin–orbit coupling or a Hubbard U. VASP gives the energies, forces and stresses, and our own optimiser moves the atoms and the cell, with the stress corrected for the finite cutoff.", "caveats": ["Holding 4f in the core can leave false steps in formation energy against La and Lu, which keep it in the valence. We haven't measured them in rVV10. A frozen 4f shell overstates the lanthanides' contraction. In our r²SCAN tests against measured cells, insulators' volumes were typically 2% too large with Pr or Nd and 1 to 2% too small with Dy to Tm, against 0.5% too large with Y, La or Lu.", "Spin–orbit coupling, which is left out, may narrow this gap. In our tests on 257 tellurides, pooled over methods from PBE and r²SCAN to hybrids and G₀W₀, it took 0.2 eV off the gap in the median, and up to 0.6.", "Our PAW files hold the 4f electrons of Tm in the core, as those of a trivalent ion, so its 4f moments and levels are left out unless a method treats that shell by name."]}, "notes": ["Tm is calculated as trivalent, with its 4f electrons held in the core, so their moment and levels are left out.", "Holding 4f in the core can leave false steps in formation energy against La and Lu, which keep it in the valence. We haven't measured them in rVV10. A frozen 4f shell overstates the lanthanides' contraction. In our r²SCAN tests against measured cells, insulators' volumes were typically 2% too large with Pr or Nd and 1 to 2% too small with Dy to Tm, against 0.5% too large with Y, La or Lu."], "values": {"volume_Å3_per_atom": 35.95, "density_g_per_cm3": 5.77, "formation_energy_eV_per_atom": -1.067, "band_gap_eV": 1.25, "least_direct_gap_eV": 1.25, "magnetic_order_without_4f_moments": "none"}, "structure": {"cell": {"a": 4.42, "b": 16.713, "c": 11.679}, "sites": [["Cs", "4c", 0, 0.2547, 0.25], ["Tm", "4a", 0, 0, 0], ["Zn", "4c", 0, 0.5421, 0.25], ["Te", "4c", 0, 0.9407, 0.25], ["Te", "8f", 0, 0.3757, 0.5531]], "relaxed_in": "rVV10", "starting_structure": "a measured one from the Crystallography Open Database", "before_relaxation": {"space_group": "Cmcm", "cell": {"a": 4.347, "b": 16.712, "c": 11.516}, "sites": [["Cs", "4c", 0, 0.2551, 0.25], ["Tm", "4a", 0, 0, 0], ["Zn", "4c", 0, 0.5396, 0.25], ["Te", "4c", 0, 0.9411, 0.25], ["Te", "8f", 0, 0.3784, 0.5545]]}}, "measured": ["Measured at 153 K: a = 4.347 Å, b = 16.712 Å and c = 11.516 Å (Yao et al., Inorganic Chemistry, 2004; COD 4312037). The relaxed volume is 3.1% larger. In the measured cell, the relaxed fractional coordinates put every atom within 0.05 Å of its measured place."], "notes_on_the_results": {"notes": ["Relaxed CsTmZnTe₃: space group Cmcm, 12 atoms in the primitive cell, 35.95 Å³ per atom, 5.77 g/cm³", "Neighbours: Cs has 8 Te (2 at 3.81, 4 at 3.86 and 2 at 4.08 Å). Tm has 6 Te (2 at 3.08 and 4 at 3.10 Å) [TmTe₆ octahedron]. Zn has 4 Te (2 at 2.68 and 2 at 2.79 Å) [ZnTe₄ tetrahedron, angles 105 to 118°]. Te1 has 2 Zn at 2.79 Å (105° apart), 2 Tm at 3.08 Å and 2 Cs at 3.81 Å. Te2 has 1 Zn at 2.68 Å, 2 Tm at 3.10 Å and 3 Cs (2 at 3.86 and 1 at 4.08 Å). The shortest Tm–Zn distance is 3.73 Å.", "Formation energy: −1.067 eV per atom, from bcc Cs (space group Im-3m), hcp Tm (space group P6_3/mmc), hcp Zn (space group P6_3/mmc) and trigonal Te (space group P3_121).", "Magnetism: no moments survive from a start with parallel spins. Tm's 4f moment is left out, since its 4f electrons are held in the core.", "Band gap (rVV10): 1.25 eV, direct, at Γ. Spin–orbit coupling, which is left out, may narrow this gap. In our tests on 257 tellurides, pooled over methods from PBE and r²SCAN to hybrids and G₀W₀, it took 0.2 eV off the gap in the median, and up to 0.6."]}, "run_times": {"this_calculation": ["VASP, rVV10 single point (12 atoms, 12 k-points, spin-polarised, light settings): 55 s on 16 vCPUs (AMD EPYC).", "The learned potential PET-OMat, finite-difference Hessian to precondition DFT's relaxation, 2 runs (12 atoms): 10 to 11 s each on 4 vCPUs (AMD EPYC).", "VASP, rVV10 relaxation, 2 runs (12 atoms): 3.5 min (81 k-points, 3 steps) and 3.6 min (12 k-points, 5 steps) on 16 vCPUs (AMD EPYC).", "VASP, rVV10 single point with band energies (12 atoms, 24 k-points, bands at 52 k-points): 2.4 min on 16 vCPUs (AMD EPYC).", "Together these used 2.8 vCPU-hours."]}}